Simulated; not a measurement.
{"material": "A free film of polar orthorhombic (Pca2₁) ZrO2 with (100) faces, 6 layers of cations thick, in a 1×2 cell, at its crystal's own lattice, bare, doped with 1 × (2 Ga for Zr and 1 O vacancy) in the cell", "series": ["A free film of polar orthorhombic (Pca2₁) ZrO2 with (100) faces, 6 layers of cations thick, in a 1×2 cell, at its crystal's own lattice, bare, doped with 1 × (a dopant's neutral group) in the cell. What changes is the dopant.", "A free film of ZrO2, 6 layers of cations thick, with 4 in each, at its crystal's own lattice, doped with 1 × (2 Ga for Zr and 1 O vacancy) in the cell. What changes is the phase and its face.", "A free film of a compound in the phase polar orthorhombic (Pca2₁) with (100) faces, 6 layers of cations thick, in a 1×2 cell, at its crystal's own lattice, bare, doped with 1 × (2 Ga for the host's cation and 1 O vacancy) in the cell. What changes is the compound."], "method": "Plane-wave PAW DFT in VASP 6.6.1, with static nuclei and a 600 eV cutoff, on a neutral periodic film of Zr22Ga2O47 with 14 Å of vacuum and a dipole correction. It was cut from the crystal's r²SCAN+rVV10 structure (indexed on a cell of 5.273, 5.062 and 5.085 Å at 90.0°, 90.0° and 90.0°), with a face of 5.062 × 10.169 Å at 90.0°. Energies are on a 2×1 k-mesh that is shifted off Γ. Levels are on a 2×1 one with Γ, which can miss a band's edge, and so are HSE06's energies, as differences from r²SCAN+rVV10's. One-shot HSE06 is HSE06's energy and levels on r²SCAN+rVV10's orbitals, without self-consistency. There is no vibrational energy, substrate or electrode. The cell has 24 cation sites, 4 in each layer, so the dopants aren't dilute. At each depth the learned potential PET-MAD, with an electrostatic term of ours, searched their sites and surroundings, from the undoped film's r²SCAN+rVV10 structure. The dopants stay in the named layers of cations, or for an anion beside them, and anything that only balances their charge may lie about a layer further. The middle is only 2 layers under a face's, so it isn't the bulk. It is both central layers, which dopants may share, so the sign of the vacuum's step there can depend on which the search took. r²SCAN+rVV10 relaxed the lowest few, with every atom free and steps from PET-MAD, and the other functionals' values are single points on the lowest that keeps the phase, or failing that the lowest. For the solution energy the undoped film takes up 2 cations of β-Ga2O3 and gives off 2 cations of monoclinic ZrO2. By our own mark, a doped film keeps its phase if the bonds of the half of its cations that lie furthest from the dopants are, as vectors, within 0.16 Å of the undoped film's on average.", "known_errors": ["r²SCAN+rVV10's segregation energies, against 4 estimated from annealed surfaces (Y in ZrO2 and Al2O3, Ca in MgO and Mg in Al2O3): 143% off on average (our mark is 50%), and 3 are too large in size; 4 of 4 have the right sign. This missed our marks. Their trends across dopants, and the solution energies, are unchecked.", "The crystals' ionisation energies in HSE06, one-shot or self-consistent, against 9 from photoemission on oxides and GaN: 7% off on average (our mark is 10%), and 3 are too large in size; the changes between them are 71% off (mark 50%), and 24 of 27 go the right way. This missed our marks.", "A search with twice the effort, from another seed, found a lower form, by over 0.05 eV a cell, in 3 of 35 of the dopants' depths that keep their phase. The largest gain was 1.05 eV a cell, or 70% of their mean solution energy.", "In PBEsol, Quantum ESPRESSO's energies for each area differ from VASP's by 1.1% on average, in 82 of our bare films.", "On average over the 319 of our bare ZrO2 films that had both, one-shot HSE06 differs from self-consistent HSE06 by 0.2% in the energy for each area, +0.05 eV (+0.6%) in the ionisation energy and +0.12 eV (+2.4%) in the gap.", "A dopant's own empty level may be further off. One-shot gaps are wider than self-consistent ones by 10% in TiO2, 32% in CeO2, and within 5% of them in our other compounds that had both.", "A doped film often has several nearly tied forms, and which is lowest can change the vacuum's step by 1 eV, or as much as its whole size."], "doubts": ["Some of these results are doubtful; see the notes after them."], "thickness_at_the_crystal's_density_nm": 1.58, "segregation_energy_eV_per_Ga": {"about": "The film's energy with the dopants there, over that with them in its middle.", "in the top layer": {"r²SCAN+rVV10": -1.139, "r²SCAN": -1.105, "PBEsol": -1.103, "LDA": -1.192, "one-shot HSE06": -1.148, "methods_agree_on_the_sign": "yes"}, "in the second layer": {"r²SCAN+rVV10": -0.465, "r²SCAN": -0.458, "PBEsol": -0.44, "LDA": -0.455, "one-shot HSE06": -0.452, "methods_agree_on_the_sign": "yes"}}, "about_the_edges": "Against the vacuum beside each face. The film's own edges are its last filled and first empty levels, wherever in the film they lie.", "the_undoped_film's_own_edges_eV": {"r²SCAN+rVV10": {"top": {"ionisation_energy": 7.57, "electron_affinity": 3.57}, "bottom": {"ionisation_energy": 7.57, "electron_affinity": 3.57}, "gap": 4.01}, "one-shot HSE06": {"top": {"ionisation_energy": 8.34, "electron_affinity": 3.12}, "bottom": {"ionisation_energy": 8.34, "electron_affinity": 3.12}, "gap": 5.21}}, "about_the_sites": "Coordinations are Hoppe's effective ones, with their weighted bond lengths, and charges are Bader's. A vacancy's place is the undoped film's O site that is left over when the others are paired with the doped film's anions. Those often move so that two or more sites share the vacancy, and another of them, a few Å away, could then as well have been given.", "with_the_dopants": {"in the top layer": {"search": "PET-MAD relaxed 809 starts, of which 220 left the phase, and r²SCAN+rVV10 relaxed 4. Of PET-MAD's starts, 13 came from the forms that like dopants or hosts take. The others ended -0.14 (out of the phase), -0.09 (out of the phase) and +0.00 eV from this one.", "r²SCAN+rVV10_change_in_the_bonds_far_from_them_A": 0.01, "that_change_in_each_layer_from_the_top_A": [0.63, 0.14, 0.05, 0.01, 0.01, 0.0], "solution_energy_eV_per_Ga": {"r²SCAN+rVV10": -0.08, "r²SCAN": -0.088, "PBEsol": -0.176, "LDA": -0.207, "one-shot HSE06": -0.146, "methods_agree_on_the_sign": "yes"}, "change_from_the_undoped_film_in_the_top's_vacuum_over_the_bottom's_eV": {"r²SCAN+rVV10": 0.38, "r²SCAN": 0.39, "PBEsol": 0.35, "LDA": 0.36}, "the_film's_own_edges_eV": {"r²SCAN+rVV10": {"top": {"ionisation_energy": 7.94, "electron_affinity": 3.96}, "bottom": {"ionisation_energy": 7.55, "electron_affinity": 3.57}, "gap": 3.98}, "one-shot HSE06": {"top": {"ionisation_energy": 8.74, "electron_affinity": 3.51}, "bottom": {"ionisation_energy": 8.35, "electron_affinity": 3.12}, "gap": 5.23}}, "r²SCAN+rVV10_sites": [{"what": "Ga", "depth_under_the_top_layer_A": 0.34, "coordination": 4.8, "bond_A": 1.941, "bader_charge_e": 1.94}, {"what": "Ga", "depth_under_the_top_layer_A": 0.04, "distances_to_those_before_A": [3.63], "coordination": 3.7, "bond_A": 1.851, "bader_charge_e": 1.87}, {"what": "O vacancy", "depth_under_the_top_layer_A": -1.18, "distances_to_those_before_A": [2.54, 3.05]}]}, "in the second layer": {"search": "PET-MAD relaxed 813 starts, of which 466 left the phase, and r²SCAN+rVV10 relaxed 6. Of PET-MAD's starts, 13 came from the forms that like dopants or hosts take. The others ended -0.29 (out of the phase), -0.14 (out of the phase), -0.14 (out of the phase), -0.14 (out of the phase) and +0.20 (out of the phase) eV from this one.", "r²SCAN+rVV10_change_in_the_bonds_far_from_them_A": 0.04, "that_change_in_each_layer_from_the_top_A": [0.48, 0.52, 0.13, 0.06, 0.04, 0.02], "solution_energy_eV_per_Ga": {"r²SCAN+rVV10": 0.595, "r²SCAN": 0.56, "PBEsol": 0.488, "LDA": 0.531, "one-shot HSE06": 0.55, "methods_agree_on_the_sign": "yes"}, "change_from_the_undoped_film_in_the_top's_vacuum_over_the_bottom's_eV": {"r²SCAN+rVV10": -0.08, "r²SCAN": -0.09, "PBEsol": -0.08, "LDA": -0.07}, "the_film's_own_edges_eV": {"r²SCAN+rVV10": {"top": {"ionisation_energy": 7.47, "electron_affinity": 3.57}, "bottom": {"ionisation_energy": 7.54, "electron_affinity": 3.64}, "gap": 3.9}, "one-shot HSE06": {"top": {"ionisation_energy": 8.23, "electron_affinity": 3.11}, "bottom": {"ionisation_energy": 8.3, "electron_affinity": 3.18}, "gap": 5.13}}, "r²SCAN+rVV10_sites": [{"what": "Ga", "depth_under_the_top_layer_A": 2.62, "coordination": 4.0, "bond_A": 1.867, "bader_charge_e": 1.95}, {"what": "Ga", "depth_under_the_top_layer_A": 2.86, "distances_to_those_before_A": [4.75], "coordination": 3.9, "bond_A": 1.857, "bader_charge_e": 1.89}, {"what": "O vacancy", "depth_under_the_top_layer_A": 1.75, "distances_to_those_before_A": [3.84, 2.49]}]}, "in the middle": {"search": "PET-MAD relaxed 854 starts, of which 787 left the phase, and r²SCAN+rVV10 relaxed 4. Of PET-MAD's starts, 13 came from the forms that like dopants or hosts take. The others ended -1.04 (out of the phase), -0.17 (out of the phase) and -0.10 (out of the phase) eV from this one.", "r²SCAN+rVV10_change_in_the_bonds_far_from_them_A": 0.14, "that_change_in_each_layer_from_the_top_A": [0.07, 0.12, 0.4, 0.6, 0.51, 0.25], "solution_energy_eV_per_Ga": {"r²SCAN+rVV10": 1.06, "r²SCAN": 1.017, "PBEsol": 0.927, "LDA": 0.985, "one-shot HSE06": 1.002, "methods_agree_on_the_sign": "yes"}, "change_from_the_undoped_film_in_the_top's_vacuum_over_the_bottom's_eV": {"r²SCAN+rVV10": -0.67, "r²SCAN": -0.67, "PBEsol": -0.62, "LDA": -0.63}, "the_film's_own_edges_eV": {"r²SCAN+rVV10": {"top": {"ionisation_energy": 6.92, "electron_affinity": 3.65}, "bottom": {"ionisation_energy": 7.59, "electron_affinity": 4.32}, "gap": 3.27}, "one-shot HSE06": {"top": {"ionisation_energy": 7.69, "electron_affinity": 3.19}, "bottom": {"ionisation_energy": 8.36, "electron_affinity": 3.87}, "gap": 4.5}}, "r²SCAN+rVV10_sites": [{"what": "Ga", "depth_under_the_top_layer_A": 7.74, "coordination": 3.9, "bond_A": 1.876, "bader_charge_e": 1.92}, {"what": "Ga", "depth_under_the_top_layer_A": 7.96, "distances_to_those_before_A": [4.97], "coordination": 4.0, "bond_A": 1.872, "bader_charge_e": 1.95}, {"what": "O vacancy", "depth_under_the_top_layer_A": 6.39, "distances_to_those_before_A": [2.32, 4.17]}]}}, "r²SCAN+rVV10_structure_with_the_dopants_in_the_top_layer": {"cell_A": [[5.062, 0.0, 0.0], [0.0, 10.169, 0.0], [0.0, 0.0, 29.4]], "fractional_positions": {"O": "0.4267 0.0220 0.7612; 0.9145 0.7881 0.7584; 0.9886 0.2845 0.7513; 0.9180 0.0358 0.7003; 0.9877 0.5359 0.6987; 0.4220 0.7552 0.6933; 0.5086 0.2511 0.6887; 0.5386 0.4847 0.6721; 0.4448 0.0035 0.6705; 0.9300 0.7861 0.6640; 0.9962 0.2721 0.6607; 0.0722 0.5395 0.6095; 0.0414 0.0341 0.6072; 0.5222 0.7467 0.5975; 0.5440 0.2475 0.5955; 0.5200 0.9960 0.5835; 0.5421 0.4981 0.5828; 0.0450 0.7845 0.5719; 0.0705 0.2942 0.5700; 0.9473 0.5407 0.5187; 0.9417 0.0419 0.5185; 0.4707 0.7472 0.5062; 0.4733 0.2456 0.5049; 0.4697 0.9963 0.4933; 0.4743 0.4963 0.4933; 0.9439 0.7919 0.4810; 0.9467 0.2900 0.4800; 0.0576 0.5395 0.4284; 0.0564 0.0391 0.4280; 0.5303 0.7461 0.4163; 0.5329 0.2463 0.4155; 0.5288 0.9957 0.4018; 0.5299 0.4957 0.4018; 0.0545 0.7865 0.3909; 0.0577 0.2876 0.3904; 0.9603 0.5298 0.3367; 0.9600 0.0295 0.3366; 0.4824 0.7454 0.3278; 0.4833 0.2452 0.3274; 0.4842 0.4942 0.3076; 0.4838 0.9944 0.3076; 0.9646 0.7733 0.3007; 0.9655 0.2729 0.3004; 0.0039 0.5061 0.2442; 0.0038 0.0058 0.2441; 0.4950 0.7424 0.2391; 0.4954 0.2425 0.2387", "Zr": "0.6557 0.9014 0.7265; 0.2175 0.1497 0.7242; 0.7313 0.1169 0.6402; 0.7477 0.6186 0.6381; 0.2946 0.3756 0.6312; 0.2515 0.8697 0.6300; 0.2679 0.6192 0.5494; 0.2611 0.1223 0.5494; 0.7349 0.8724 0.5404; 0.7452 0.3683 0.5392; 0.7405 0.6213 0.4594; 0.7366 0.1198 0.4589; 0.2644 0.8700 0.4497; 0.2685 0.3698 0.4494; 0.2624 0.6210 0.3684; 0.2621 0.1213 0.3681; 0.7412 0.8698 0.3596; 0.7416 0.3697 0.3594; 0.7448 0.6237 0.2757; 0.7444 0.1237 0.2754; 0.2579 0.8685 0.2707; 0.2587 0.3684 0.2706", "Ga": "0.1031 0.6962 0.7174; 0.8009 0.3736 0.7071"}}, "notes_on_the_results": {"doubts": ["The film with the dopants in the top layer is only metastable. Another, in which the bonds far from them change by 0.40 Å, lies 0.14 eV a cell lower in r²SCAN+rVV10. No barrier towards the lower film was calculated, so this one may only rest on a shoulder on the way there.", "The film with the dopants in the second layer is only metastable. Another, in which the bonds far from them change by 0.39 Å, lies 0.29 eV a cell lower in r²SCAN+rVV10. No barrier towards the lower film was calculated, so this one may only rest on a shoulder on the way there.", "The film with the dopants in the middle is only metastable. Another, in which the bonds far from them change by 0.38 Å, lies 1.04 eV a cell lower in r²SCAN+rVV10. No barrier towards the lower film was calculated, so this one may only rest on a shoulder on the way there.", "With the dopants in the middle, a lower form only narrowly fails our mark for keeping the phase, so the values that count from there shouldn't be compared with like films'.", "PET-MAD hasn't shown that the film with the dopants in the middle returns to its phase with the host's own atoms put back, so its values may include a lasting rearrangement of the host.", "The undoped film may have such a lower form too, whether or not its own record has found one, so this doesn't show that the dopants cause it."]}, "run_times": ["a crystal's r²SCAN+rVV10 relaxation in VASP, with steps from PET-MAD, 11 runs (10 to 24 atoms): 274 to 1,537 s each on 16 vCPUs (AMD EPYC, Intel Xeon).", "a search of the faces with the learned potential PET-MAD, 4 runs (36 to 72 atoms): 157 to 364 s each on 16 vCPUs (AMD EPYC, Intel Xeon).", "a film's r²SCAN+rVV10 relaxation in VASP, with steps from PET-MAD, 20 runs (36 to 72 atoms): 689 to 2,372 s each on 16 vCPUs (AMD EPYC, Intel Xeon).", "a crystal's r²SCAN+rVV10 relaxation in VASP, with steps from PET-MAD, 2 runs (12 atoms): 330 to 446 s each on 8 vCPUs (Intel Xeon).", "a search of the dopants' sites with the learned potential PET-MAD, 12 runs (71 atoms): 295 to 779 s each on 32 vCPUs (AMD EPYC, Intel Xeon).", "a search of the dopants' sites with the learned potential PET-MAD, 8 runs (71 atoms): 14 to 238 s each on 8 vCPUs (AMD EPYC, Intel Xeon).", "a film's single points in VASP, in r²SCAN+rVV10, r²SCAN, PBEsol and the LDA, with Bader's charges by critic2, 4 runs (71 to 72 atoms): 1,777 to 2,438 s each on 16 vCPUs (AMD EPYC, Intel Xeon).", "a film's one-shot HSE06 single point in VASP, after one in r²SCAN+rVV10, 4 runs (71 to 72 atoms): 861 to 1,255 s each on 16 vCPUs (AMD EPYC, Intel Xeon).", "a crystal's single points in VASP, in r²SCAN+rVV10, r²SCAN, PBEsol and the LDA, with Bader's charges by critic2 (24 atoms): 497 s on 8 vCPUs (AMD EPYC).", "a crystal's one-shot HSE06 single point in VASP, after one in r²SCAN+rVV10 (24 atoms): 267 s on 16 vCPUs (AMD EPYC).", "a crystal's single points in VASP, in r²SCAN+rVV10, r²SCAN, PBEsol and the LDA, with Bader's charges by critic2, 2 runs (10 to 12 atoms): 179 to 196 s each on 16 vCPUs (AMD EPYC).", "a crystal's one-shot HSE06 single point in VASP, after one in r²SCAN+rVV10, 2 runs (10 to 12 atoms): 197 to 215 s each on 8 vCPUs (AMD EPYC)."]}